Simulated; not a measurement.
{"step": "Al(CH3)2* → Al(CH3)* + CH3*", "covered_by": "Al*, 10 in the cell, or 9.9 a nm²", "face": "RhAl(110)", "about": "Part of a network of reactions for the thermal atomic layer deposition of RhAl on itself. The slab was cut from the crystal at rev-vdW-DF2's lattice (a = 2.990 Å), and is 6.4 Å thick, with its lowest 50% of atoms held and Al and Rh outermost. In rev-vdW-DF2 it had the lowest surface energy of 8 endings of 5 low-index faces that aren't polar, each in its smallest cell, at chemical potentials midway between those of the film's equilibria with its two neighbouring solids. In rev-vdW-DF2's tests of this slab with Cl, CO and an adatom, a finer k-mesh than the energies' moved an energy of adsorption by up to 0.04 eV (2.3%), a wider cell (where the site was the same) by 0.009 eV (0.5%), and more held layers by 0.06 eV (3.7%), where the percentages are of those energies' mean size.", "method": "Plane-wave PAW DFT in our DFT code. rev-vdW-DF2 made the structures and vibrations, from starts that learned potentials proposed, and r²SCAN+rVV10, optB88-vdW and RPBE are single points on those structures. optB88-vdW is close kin to rev-vdW-DF2, so their agreement shows little. RPBE has no dispersion, so it binds large fragments too weakly, to the slab and to each other. A star marks what is adsorbed. Energies are electronic, with no zero-point energy unless they say so. PET-MAD ran with D3 dispersion. The slab is Al32Rh32, with its lowest 32 atoms held, in a cell of 1.01 nm² by 25 Å, with a dipole correction. Its k-mesh is 2×2 shifted for structures and 3×3 for energies, which are extrapolated from a Gaussian smearing of 0.2 eV. Each energy had a search for lower electronic states. rev-vdW-DF2's also tested for a magnet, and the other methods have spin only where it found one. In a bond or a structure the slab's atoms are marked (s) and the layer's (l), and z is from the slab's highest atom under the layer alone. Atoms count as bonded within 1.22 times the sum of their covalent radii plus 0.1 Å, and hollows of different stacking aren't told apart. Wavenumbers are with the slab held still, so by the reduced mass the stretch of a bond to one of its atoms is too low, by up to about half where that atom is much the lighter. The layer is held still too, so the stretch of a heavy atom's bond to one of its light atoms can be several times too low. The layer serves as the surface. Its atoms stay near their places in the lowest arrangement found in which all touch the slab, and none of the slab's moves by over about 1.8 Å. Each energy is taken against that layer alone. Whatever the equation names is added to the whole layer. Whether such a layer would form, or last at a process's temperature, isn't tested here. Each reactant and product is at its lowest found, in a cell of its own with the whole layer.", "the_layer_alone_in_rev-vdW-DF2": {"copies_by_their_bonds": {"Al to 2 Al and 2 Rh": 4, "Al to 1 Al and 1 Rh": 2, "Al to 2 Al and 1 Rh": 2, "Al to 1 Al and 2 Rh": 2}, "contacts_of_bonding_length_between_copies": {"Al–Al": 20}}, "search": "The learned potential PET-MAD began 18 scans and 40 guesses with the bonds half made, and refined the lowest. DFT tried 3 of its lowest paths, and a lower one may exist. Moves between sites are taken to be faster than the step.", "known_errors": ["Against 15 barriers of small molecules on Ru, Rh, Ir and NiAl, derived from measurements (three are those of functionals that match molecular beams, one of them RPBE), the mean absolute error was 0.41 eV (46% of the mean size) in rev-vdW-DF2, 0.50 (55%) in r²SCAN+rVV10, 0.35 (39%) in optB88-vdW and 0.16 (18%) in RPBE. On average rev-vdW-DF2 put the 7 from the gas 0.56 eV (77%) too low, the 5 splittings on the surface 0.29 eV (31%) too low and the 3 recombinations 0.28 eV (22%) too high. In rev-vdW-DF2, 29 differences between them of over 0.2 eV (0.87 on average) were 58% off, and 86% had the right sign. So rev-vdW-DF2 missed our pass mark (0.2 eV and 25%, with differences under 50% off and 85% right in sign). RPBE met it. Trends between faces are barely tested. No measured case had a halogen, a precursor or a large ligand, or was on Mo or a silicide.", "In all 26 whole reactions that were checked against tabulated enthalpies (of metal halides, carbonyls and RuO₄), all four methods put the way from the gaseous precursor to the film too far uphill, by a mean 1.6 to 1.9 eV a molecule (47% to 57% of the mean size). Their spread doesn't show this error, and how it's shared among the steps is unknown.", "That check is of clean faces. Among spectators only two values were checked, water's binding among O on Ru and CO's barrier to burning among O on Rh (with 0.44 of a layer, against the measured 0.5), and the mean absolute error was 0.18 eV (20% of the mean size) in rev-vdW-DF2, 0.33 (37%) in r²SCAN+rVV10, 0.18 (21%) in optB88-vdW and 0.27 (30%) in RPBE. These are too few for a pass.", "A lower arrangement may exist. A fragment that is no step's reactant has seldom had such a start.", "Of 161 random states and tops on covered faces, a search twice as long from another seed found one lower by over 0.1 eV for 29 (18%), by 1.12 eV at most, and only a higher one for 25. It found one for 1 of the 2 that had none.", "In 14 random cases with no spin in the narrower cells, VASP's r²SCAN+rVV10 gave the saddles' heights over their two ends within 0.008 eV of this program's on average (1.0% of their mean size), and 0.04 eV at worst."], "outcome": "The top is a saddle that was converged on DFT's forces, with a negative curvature along its mode. DFT relaxations from its two sides gave the structures before and after it. Those could stop at 0.05 eV/Å, so either may be a shelf and no true minimum. The saddle's mode hardly changes the reacting Al–C distance, so it's mainly another motion, such as a turn, a slide or an approach to the slab.", "top_above_the_reactants_eV": {"covered": {"rev-vdW-DF2": 0.01, "r²SCAN+rVV10": 0.01, "optB88-vdW": 0.02, "RPBE": 0.02, "range": "0.01 eV, of values near zero (0.01 eV without RPBE)"}, "clean": {"r²SCAN+rVV10": 0.29, "optB88-vdW": 0.2}}, "top_above_the_products_eV": {"covered": {"rev-vdW-DF2": 1.01, "r²SCAN+rVV10": 1.07, "optB88-vdW": 1.03, "RPBE": 1.22, "range": "0.21 eV, 19% of their mean size (0.06 eV without RPBE)"}, "clean": {"r²SCAN+rVV10": 0.64, "optB88-vdW": 0.45, "RPBE": 0.49}}, "reaction_energy_eV": {"covered": {"rev-vdW-DF2": -1.0, "r²SCAN+rVV10": -1.06, "optB88-vdW": -1.01, "RPBE": -1.2, "range": "0.20 eV, 19% of their mean size (0.06 eV without RPBE)", "signs": "agree"}, "clean": {"rev-vdW-DF2": -0.3, "r²SCAN+rVV10": -0.35, "optB88-vdW": -0.25, "RPBE": -0.24}}, "rise_of_the_top_from_the_clean_face_eV": {"r²SCAN+rVV10": 0.09, "optB88-vdW": 0.21, "RPBE": 0.24, "signs": "agree"}, "rates": {"about": "By transition-state theory, at kT/h over the highest in free energy of the top and the two sides, with no tunnelling, diffusion or count of equivalent paths. Where two fragments meet, a constant is per site, and is to be multiplied by both coverages. The adsorbate's atoms vibrate harmonically on a rigid slab, with imaginary modes and those under 50 cm⁻¹ raised to that, which understates the entropy of what is loosely bound. They leave out the layer's own vibrations and the entropy of its arrangements.", "°C": [200, 300, 400], "forward": {"rev-vdW-DF2_zero_point_change_to_the_top_eV": -0.02, "rev-vdW-DF2_prefactor_over_the_top_at_300_°C_per_s": "3.4e+12", "log10_rate_constant_per_s": {"rev-vdW-DF2": [12.6, 12.6, 12.6], "r²SCAN+rVV10": [12.7, 12.7, 12.7], "optB88-vdW": [12.6, 12.6, 12.6], "RPBE": [12.6, 12.6, 12.6], "range": [0.1, 0.1, 0.1], "range_without_RPBE": [0.1, 0.1, 0.1]}}, "backward": {"rev-vdW-DF2_zero_point_change_to_the_top_eV": -0.02, "rev-vdW-DF2_prefactor_over_the_top_at_300_°C_per_s": "2.0e+11", "log10_rate_constant_per_s": {"rev-vdW-DF2": [0.8, 2.6, 3.9], "r²SCAN+rVV10": [0.2, 2.1, 3.5], "optB88-vdW": [0.6, 2.5, 3.8], "RPBE": [-1.4, 0.8, 2.3], "range": [2.2, 1.8, 1.6], "range_without_RPBE": [0.6, 0.5, 0.4]}}}, "in_rev-vdW-DF2": {"apart": {"Al(CH3)2*": "Al to 3 Al and 2 Rh; C to 1 Al", "Al(CH3)*": "Al to 4 Al and 2 Rh", "CH3*": "C to 1 Al"}, "along_the_path": {"before": {"eV_against_the_top_on_the_structures_mesh": -0.01, "parting_Al1–C2_Å": 2.03, "bonded": "Al to 3 Al and 2 Rh"}, "top": {"eV_against_the_top_on_the_structures_mesh": 0.0, "parting_Al1–C2_Å": 2.05, "bonded": "Al to 3 Al and 2 Rh"}, "after": {"eV_against_the_top_on_the_structures_mesh": -0.93, "parting_Al1–C2_Å": 3.56, "bonded": "Al to 4 Al and 2 Rh; C to 1 Al"}}, "at_the_top": {"bonds_to_the_slab_Å": {"Al1–Rh(s)": [2.61, 2.77], "Al1–Al(l)": [2.84, 2.91], "Al1–Al(s)": [2.93]}, "own_bonds_Å": {"Al1–C2": 2.05, "C2–H3": 1.1, "C2–H4": 1.1, "C2–H5": 1.11, "Al1–C6": 2.05, "C6–H7": 1.1, "C6–H8": 1.11, "C6–H9": 1.12}, "bader_charge_e": 0.32, "bader_charges_e": {"Al1": 1.91, "C2": -0.72, "H3": 0.01, "H4": -0.02, "H5": -0.04, "C6": -0.71, "H7": 0.02, "H8": -0.05, "H9": -0.08}, "work_function_eV": {"the_layer_alone": 4.29, "with_it": 4.14}, "wavenumbers_cm-1": "54i 100 125 144 166 186 196 221 271 484 502 525 575 631 720 1032 1157 1369 1380 1393 1396 2747 2838 2902 2925 2972 2978", "structure_Å": "Al1 0.00 0.00 2.25; C2 -0.25 1.38 3.74; H3 -0.75 0.89 4.60; H4 -0.84 2.27 3.48; H5 0.73 1.71 4.16; C6 1.22 -1.34 3.20; H7 1.06 -1.38 4.29; H8 1.11 -2.37 2.81; H9 2.26 -0.93 3.07; Al(s) 1.25 -1.21 -0.10; Rh(s) 0.44 1.23 -0.01; Rh(s) -1.35 -1.21 0.15; Al(l) 1.56 2.43 1.87; Al(l) -2.80 -0.50 2.34"}}, "run_times": ["a search for a fragment's layers with the learned potential PET-MAD (84 atoms): 952 s on 16 vCPUs (AMD EPYC).", "anneals by molecular dynamics, and relaxations with a learned potential, and not DFT (74 atoms): 125 s on one shared H100.", "relaxations with a learned potential, and not DFT (74 atoms): 1 s on one shared H100.", "rev-vdW-DF2 relaxation of a slab in our DFT code, 5 runs (74 atoms): 41 to 57 s each on 16 vCPUs (AMD EPYC, Intel Xeon).", "rev-vdW-DF2 single point on a slab in our DFT code, with a search for lower electronic states, 4 runs (74 to 83 atoms): 18 to 318 s each on 16 vCPUs (AMD EPYC, Intel Xeon).", "a search for a fragment's poses with the learned potential PET-MAD (83 atoms): 520 s on 16 vCPUs (AMD EPYC).", "a search for a step's saddles with the learned potential PET-MAD (83 atoms): 1,348 s on 16 vCPUs (Intel Xeon).", "rev-vdW-DF2 search for a saddle and its ends in our DFT code, with the learned potential PET-MAD choosing the steps (83 atoms): 606 s on 16 vCPUs (AMD EPYC).", "r²SCAN+rVV10 single point on a slab in our DFT code, with a search for lower electronic states, 2 runs (74 to 83 atoms): 104 to 117 s each on 16 vCPUs (AMD EPYC).", "optB88-vdW single point on a slab in our DFT code, with a search for lower electronic states, 2 runs (74 to 83 atoms): 40 to 226 s each on 16 vCPUs (AMD EPYC, Intel Xeon).", "RPBE single point on a slab in our DFT code, with a search for lower electronic states, 2 runs (74 to 83 atoms): 25 to 38 s each on 16 vCPUs (AMD EPYC, Intel Xeon).", "rev-vdW-DF2 force constants of an adsorbate by finite differences in our DFT code, 2 runs (83 atoms): 398 to 582 s each on 16 vCPUs (Intel Xeon)."]}